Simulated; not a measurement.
{"formula": "Tl6SBr4", "space_group": "P4/mnc", "property": "dielectric response", "method": {"name": "r²SCAN perturbation theory for the field, and r²SCAN+rVV10 finite displacements for the vibrations, at 0 K", "program": "dft", "known_error": "In our tests against measurements, in r²SCAN, electronic permittivities of main-group and closed-shell compounds were typically 4% too high (65 crystals), and static ones under 20 were 4% off (85, mostly measured at room temperature)."}, "notes": ["The indices and the reflectance, at normal incidence, hold well below the gap and above the vibrations, and the polarisability is by Clausius and Mossotti's relation. A single permittivity is a mean over directions, and the single index and the reflectance follow from the mean electronic permittivity. The principal indices are listed lowest first, and the birefringence is their spread.", "Tensors have x along a and y in the plane of a and b, and a Born tensor is that of the atom at its site's listed position, with a row for each direction of the field. An element's sites are numbered in the structure's order.", "The listed frequencies are harmonic, at Γ and transverse, with each degenerate set given once. Stability away from Γ wasn't calculated.", "The values leave out spin–orbit coupling.", "The remaining notes are on the crystal's structure and ground state.", "Without spin–orbit coupling, the gap in r²SCAN+rVV10 of a halide of Tl or Pb is typically about 10% too narrow.", "With spin–orbit coupling a gap in r²SCAN+rVV10 is usually too narrow, so it needn't be nearer the real one than the gap without."], "caution": "Some of these results are doubtful; see the notes after them.", "structure": {"cell": {"a": 8.625, "c": 9.327}, "sites": [["Tl", "4e", 0, 0, 0.3053], ["Tl", "8h", 0.1152, 0.3219, 0], ["S", "2a", 0, 0, 0], ["Br", "8g", 0.1628, 0.6628, 0.25]], "relaxed_in": "r²SCAN+rVV10", "starting_structure": "a calculated one from the Materials Project"}, "values": {"static_permittivity": 19.9, "electronic_permittivity": 6.35, "ionic_permittivity": 13.5, "refractive_index": 2.52, "principal_refractive_indices": [2.477, 2.477, 2.603], "birefringence": 0.125, "reflectance_below_the_gap": 0.186, "electronic_polarisability_Å3_per_formula_unit": 53.1, "static_permittivity_tensor": [[19.5, 0, 0], [0, 19.5, 0], [0, 0, 20.7]], "electronic_permittivity_tensor": [[6.14, 0, 0], [0, 6.14, 0], [0, 0, 6.77]], "born_charges_e": [{"site": "Tl1", "mean": 2.01, "tensor": [[1.88, -0.06, 0], [0.06, 1.88, 0], [0, 0, 2.26]]}, {"site": "Tl2", "mean": 1.98, "tensor": [[1.69, 0.09, 0], [0.12, 2.29, 0], [0, 0, 1.96]]}, {"site": "S", "mean": -3.62, "tensor": [[-3.25, 0.15, 0], [-0.15, -3.25, 0], [0, 0, -4.36]]}, {"site": "Br", "mean": -2.08, "tensor": [[-2.11, 0.3, -0.23], [0.3, -2.11, 0.23], [-0.26, 0.26, -2.0]]}], "infrared_active_frequencies_cm-1": [24, 33, 36, 41, 42, 56, 63, 64, 70, 84, 93, 175, 176, 186], "permittivity_that_each_adds": [0.01, 0.02, 0.0, 0.2, 0.01, 0.91, 0.08, 3.62, 6.41, 0.43, 0.23, 0.57, 0.27, 0.77], "other_optical_frequencies_cm-1": [16, 30, 33, 36, 36, 36, 36, 37, 39, 47, 49, 55, 57, 59, 60, 61, 66, 67, 71, 72, 77, 77, 77, 84, 84, 88, 89, 91, 101, 103, 106, 187], "highest_polar_longitudinal_frequency_cm-1": 222}, "ground_state": {"method": "r²SCAN+rVV10", "program": "dft", "energy_above_hull_meV_per_atom": 0, "magnetic_order": "none"}, "notes_on_the_results": {"notes": ["Of the 13.5 that the ions add to the mean permittivity, 6.41 comes from the vibration at 70 cm⁻¹ (kinetic energy 67% Br and 32% Tl) and 3.62 from that at 64 cm⁻¹ (76% Br and 24% Tl). The lowest vibration that adds 0.1 or more is at 41 cm⁻¹ (96% Tl), and adds 0.20. The polar vibrations' mean frequency, weighted by what each adds and taken over inverse squares, is 70 cm⁻¹.", "The lowest optical vibration's kinetic energy is 75% Tl and 25% Br, and the highest one's 95% S.", "The lowest frequency is too near zero to tell whether the crystal would distort, since for such a vibration a real one under 20 cm⁻¹ can't be told from an imaginary one.", "The structure's symmetry forbids piezoelectricity."]}, "run_times": {"this_property": ["r²SCAN+rVV10 finite-difference Γ-point phonons with their ground state (22 atoms, 36 k-points): 2.0 min on 16 vCPUs (AMD EPYC).", "r²SCAN DFPT permittivity and Born charges with their ground state (22 atoms, 36 k-points, 5×5×5 k-mesh for the density and further k-points of its own for the field's response): 1.9 min on 16 vCPUs (AMD EPYC).", "Together these used 62 vCPU-minutes."]}}